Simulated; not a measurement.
{"formula": "BaBeSiO4", "space_group": "Cm", "property": "second-order optical susceptibility", "method": {"name": "r²SCAN perturbation theory to third order, for the electrons at low frequency with the ions held", "program": "The DFT code, with our own scripts for the figures over directions", "known_error": "In our tests on 17 crystals with gaps over 1.5 eV in r²SCAN, a main entry was typically 15% from the one measured with infrared light and at worst 3 times it, in NaNO₂, and small entries were far rougher."}, "notes": ["The response has local fields but no excitons, and keeps r²SCAN's own gap, which is about 5.2 eV on its k-mesh, though a mesh can miss the band edges.", "d is half of χ⁽²⁾, in Voigt's notation with x along a, y along b and z normal to both. Symmetry, and Kleinman's at low frequency, gives the entries that aren't listed, and all change sign in the inverted crystal.", "A powder's d is Kurtz and Perry's root mean square over orientations, which ignores phase matching. The largest d is a size, without its sign.", "Miller's ratio is the powder's d over the cube of the mean linear susceptibility.", "The remaining notes are on the crystal's structure and ground state.", "A real form can lie above another if it is made at high pressure or temperature. DFT can also misrank two forms, as r²SCAN puts rutile above anatase, and hcp Co above bcc.", "The gap in r²SCAN is typically 20 to 30% too narrow, by our tests."], "structure": {"cell": {"a": 8.804, "b": 5.241, "c": 5.024, "beta": 124.39}, "sites": [["Ba", "2a", 0, 0, 0], ["Be", "2a", 0.2711, 0, 0.7694], ["Si", "2a", 0.5198, 0, 0.5183], ["O", "2a", 0.3432, 0, 0.1457], ["O", "2a", 0.452, 0, 0.7595], ["O", "4b", 0.1458, 0.2491, 0.5878]], "relaxed_in": "r²SCAN", "starting_structure": "a calculated one from the Materials Project"}, "values": {"powder_d_pm_per_V": 1.2, "largest_d_with_pump_and_harmonic_polarised_alike_pm_per_V": 2.01, "light_polarised_for_that_d": "at θ = 19° from z and φ = 180° from x", "d_pm_per_V": {"d11": 1.74, "d33": 1.32, "d13": -1.26, "d32": -0.75, "d31": -0.5, "d12": -0.23}, "refractive_indices_for_light_polarised": {"at θ = 44° from z and φ = 180° from x": 1.664, "at θ = 46° from z and φ = 0° from x": 1.687, "along b": 1.69}, "miller_ratio_pm_per_V": 0.198}, "ground_state": {"method": "r²SCAN", "program": "dft", "energy_above_hull_meV_per_atom": 8, "magnetic_order": "none"}, "notes_on_the_results": {"notes": ["The remaining notes are on the crystal's structure and ground state.", "The crystal lies 8 meV per atom above another structure of this formula, one from our own calculations in space group P6_3."]}, "run_times": {"this_property": ["r²SCAN DFPT Raman tensors and χ⁽²⁾ with their ground state (7 atoms, 3×3×3 k-mesh, 80-point k-mesh for the density and further k-points of its own for the field's response): 20 s on 16 vCPUs (Intel Xeon)."]}}